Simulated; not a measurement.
{"formula": "YSc4S5", "space_group": "Immm", "property": "Bader charges", "method": {"name": "r²SCAN, with Bader's analysis of the density", "program": "our DFT code", "known_error": "In our tests on over 100 crystals, our DFT code's and VASP's mean charges of an element differed by 0.01 e in the median, and by about 0.3 e at most, in perchlorates, where our DFT code's match a calculation with all the electrons."}, "notes": ["Sites are numbered by element in the order of the structure's list, and are given only where an element's atoms differ by 0.05 e or more.", "A Bader charge is not an oxidation state: in a salt it's usually smaller, and in an alloy it also counts how the atoms share the space.", "Our own script averages the atoms' charges, and gives any maximum of the density on a bond between two like atoms of a non-metal or metalloid to those atoms.", "Electrons between the atoms, as in an electride, count as an atom's unless the density has a maximum there."], "values": {"mean_charges_e": {"Y": 1.73, "Sc": 1.62, "S": -1.64}, "charges_of_unlike_sites_e": {"S1": -1.68, "S2": -1.64, "S3": -1.63}, "mean_basin_volumes_Å3": {"Y": 14.4, "Sc": 11.0, "S": 25.1}}, "structure": {"cell": {"a": 3.724, "b": 5.295, "c": 18.661}, "sites": [["Y", "2a", 0, 0, 0], ["Sc", "4i", 0, 0, 0.203], ["Sc", "4i", 0, 0, 0.3993], ["S", "2d", 0.5, 0, 0.5], ["S", "4j", 0.5, 0, 0.1064], ["S", "4j", 0.5, 0, 0.3009]], "relaxed_in": "r²SCAN", "starting_structure": "a calculated one from the Alexandria database"}, "ground_state": {"method": "r²SCAN", "program": "our DFT code", "energy_above_hull_meV_per_atom": 29, "magnetic_order": "none"}, "run_times": {"this_property": ["Our DFT code, r²SCAN single point with Bader charges (10 atoms, 480 k-points): 26 s on 4 vCPUs (AMD EPYC)."]}}